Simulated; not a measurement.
{"formula": "ThP", "space_group": "Fm-3m", "property": "electron–phonon coupling and superconductivity", "method": {"name": "Harmonic phonons and their coupling to the electrons by linear response in r²SCAN, without spin–orbit coupling, and then the isotropic Eliashberg equations, with an assumed μ* of 0.13, the conventional value (arXiv:cond-mat/9604124), which we take at the phonons' root mean square energy", "program": "dft", "known_error": "In our tests on 39 superconductors it gave 0.3 to 5.5 times the measured transition temperature, and typically 1.3 times, on 20 its λ was typically 1.5 times the value inferred from experiment, and a few metals that hardly superconduct, or don't, got transitions of up to 12 K."}, "notes": ["The mesh of phonons stands for a supercell 17 Å wide. The electrons' smearing of 0.4 eV, with which the phonons were calculated, can hide a weak charge-density wave. For the sums over the Fermi surface, the phonons and their coupling were interpolated onto a much denser mesh.", "Spin–orbit coupling is left out, which may matter with Th.", "A transition temperature of zero means that none was found down to 0.1 K.", "Our own script gets the gap at 0 K, which is Δ and not 2Δ, from the isotropic transition by Mitrović's fit, the coherence length from that gap, and the penetration depth from λ and the plasma energy, as means over directions for a crystal without defects."], "caution": "Some of these results are doubtful; see the notes after them.", "values": {"electron_phonon_coupling_lambda": 0.37, "lambda_by_the_element_that_moves": {"Th": 0.26, "P": 0.1}, "three_lowest_branches_share_of_lambda_percent": 73, "most_strongly_coupled_share_of_the_zone_that_gives_half_of_lambda_percent": 43, "superconducting_temperature_K": 0.13, "superconducting_temperature_at_other_mu_star_K": {"0.10": 0.37, "0.16": 0}, "superconducting_temperature_anisotropic_K": 0.18, "superconducting_temperature_by_mcmillans_formula_K": 0.15, "superconducting_temperature_by_allen_and_dynes_formula_K": 0.15, "superconducting_gap_meV": 0.02, "london_penetration_depth_nm": 41, "coherence_length_nm": 5200, "sommerfeld_coefficient_with_phonon_enhancement_mJ_per_K2_per_mol_of_formula_units": 4.4, "states_of_both_spins_at_fermi_level_per_eV_per_atom": 0.68, "plasma_energy_eV": 5.7, "root_mean_square_fermi_speed_1e6_m_per_s": 0.68, "coupling_weighted_logarithmic_mean_phonon_energy_meV": 15, "coupling_weighted_root_mean_square_phonon_energy_meV": 20, "lambda_times_mean_square_phonon_energy_meV2": 150, "phonon_energy_below_which_half_of_lambda_lies_meV": 12, "highest_phonon_energy_meV": 37}, "structure": {"cell": {"a": 5.869}, "sites": [["Th", "4a", 0, 0, 0], ["P", "4b", 0.5, 0.5, 0.5]], "relaxed_in": "r²SCAN", "starting_structure": "a measured one from the Crystallography Open Database"}, "ground_state": {"method": "r²SCAN", "program": "dft", "energy_above_hull_meV_per_atom": 0, "magnetic_order": "none"}, "notes_on_the_results": {"notes": ["The density of states is averaged over much less than 0.1 eV, and a mean over that range differs from it.", "The anisotropic transition temperature is from equations that let the gap vary over the Fermi surface, and follow the density of states away from the Fermi level. At a quarter of that temperature, the middle 90% of the states at the Fermi level have gaps of 0.022 to 0.036 meV, a spread of 50% of their mean. With a transition under 1 K, that spread is unsure, and isn't among the values.", "With an eighth of the points on the mesh for the Fermi surface, λ comes out within 1%, and the transition within 0.1 K. The full mesh's density of states is within 3% of the converged one. The phonons' own mesh wasn't refined."]}, "run_times": {"this_property": ["r²SCAN single point (2 atoms, 6×6×6 k-mesh): 3 s on 4 vCPUs (AMD EPYC 9R45).", "r²SCAN relaxation, 2 runs (2 atoms): 9 s (16×16×16 k-mesh, 2 steps) and 10 s (12×12×12 k-mesh, 3 steps) on 4 vCPUs.", "r²SCAN DFPT electron–phonon coupling with its ground state, Boltzmann resistivity and Eliashberg equations (2 atoms, 12×12×12 k-mesh, 4×4×4 q-mesh, 28×28×28 fine k- and q-mesh): 3.0 min on 16 vCPUs (Intel Xeon).", "Together these used 49 vCPU-minutes."]}}